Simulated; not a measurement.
{"what": "The passage of one Ca atom through monolayer GaS with one S vacancy in the upper face.", "series": ["Metals through monolayer GaS with one S vacancy in the upper face (the metal changes)", "Ca through openings in monolayer GaS (the opening changes)", "Ca through sheets with one chalcogen vacancy in the upper face (the sheet changes)"], "method": "Plane-wave PAW DFT in our DFT code, with a smooth cutoff about 360 eV, Gaussian smearing of 0.01 eV, a dipole correction and a search for lower electronic states at each minimum and top. Structures, and every value that names no other method, are from r²SCAN+rVV10 on Γ alone, at its own lattice constant. The values of HSE06+rVV10, rev-vdW-DF2, RPBE are single points at those structures, and not their own minima or saddles. HSE06's rVV10 has our DFT code's own fitted damping. RPBE has no dispersion. VASP 6.6.1 repeated r²SCAN+rVV10's single points with its own PAW datasets, at 600 eV. Each value under energies includes the change that r²SCAN+rVV10 gave on a Γ-centred 3×3 k-mesh. The periodic cell is neutral, with one guest, and the sheet free-standing, with no substrate, metal film or field. Energies are static, with no zero-point or thermal terms, and with collinear spin and no spin–orbit coupling.", "search": "The learned potential PET-MAD-S 1.6 proposed the structures: it dropped the atom on up to ten spots of each face (or of one, where they're alike) and put it at 16 random places in the sheet, all within 2.7 Å of the defect's middle, and relaxed 5 ways through, of which 2 had their minima relaxed in DFT. The minima and tops given here were then relaxed in r²SCAN+rVV10, with every atom free and the cell fixed, the tops by a climbing elastic band. The atom was also dropped into the widest channel in r²SCAN+rVV10 itself. The path is the lowest over all those hops, which may be joined through copies by symmetry. Hops that looked far lower than the highest weren't climbed. No path was tried on which the atom stays behind in place of one of the sheet's, so a lower route may exist.", "lab_check": "The barriers are unchecked, as we found no measured one for a metal's passage through a known opening. Against related measurements, mostly on supported sheets or bulk crystals, r²SCAN+rVV10 missed two of our marks. Taking a top under the free atom's energy plus 0.3 eV as passable, it gave 4 of 5 reported outcomes (3 of them inferred with DFT's help), but not the only one that was blocked, Au at bilayer silica. For K on graphene it gave a binding 46% (0.46 eV) stronger, and a height just over 7% lower, than those on graphite, against marks of 25% and 7%. It met our marks on 6 bond lengths in graphene's holes (1.2% off on average; 4 are EXAFS fits of N-doped carbon powders) and on adatoms' sites and magnetism (5 of 6 right, but not Co's site).", "known_errors": "The search can miss a lower path or minimum. A second one, with other random starts and twice the effort, moved 5 of 58 random cases' barriers by over 0.1 eV: one down by 0.4 eV (53%), and four up by 8 to 14%. Another learned potential led DFT to a barrier over 0.1 eV lower in 2 of 27 (by 4 to 5%), and to such a deeper minimum in 1 of 28 (by 7% of its binding). Cells about twice as large moved 10 barriers by 0.05 eV on average (1.5% of their mean, but 45% of the smallest), and their binding energies by up to 7%, though the cases that depend most on the k-mesh weren't among them. In 4 cases VASP, on the same structures, differed by up to 0.02 eV in the barrier (at most 8%) and up to 0.13 eV in the binding energy (29% of that one).", "definitions": "A minimum counts if the guest has pulled none of the sheet's atoms from its place and lies within 3.5 Å of the defect's axis, or else only where no other was found. A landing is the lowest such one that an atom dropped from that side relaxed into, which can lie within the sheet, or at which the proposed paths stopped at over 2.8 Å from the middle on that side, if the way from there has the same top. A barrier is the path's top over that landing, so it leaves out the energy to get away again afterwards. The binding energy is the free atom's and the empty sheet's, less that of the deepest minimum that counts, which needn't lie on the path. A height is over the sheet's middle plane, as that lies about the atom. The solid metal is fcc Ca. An atom is out of its place if it has lost over half of its bonds or, except at a landing, if the guest has taken its site. Such exchanges weren't searched for, and can lie much deeper.", "empty_sheet": {"cell": "Ga32S31", "unstrained_lattice_constant_A": 3.577, "faces_are_alike": false, "widest_straight_channel_radius_to_the_nuclei_A": 1.96, "cell_moment_muB": {"r²SCAN+rVV10": 0.0, "HSE06+rVV10": 0.0, "rev-vdW-DF2": 0.0, "RPBE": 0.0, "r²SCAN+rVV10 in VASP": 0.0}, "highest_filled_and_lowest_empty_level_from_the_upper_vacuum_eV": {"r²SCAN+rVV10": [-6.12, -4.05], "HSE06+rVV10": [-6.36, -3.89]}, "about": "This is the lowest form that was found from starts near the plain cut. One whose atoms have hopped to other sites could be lower.", "largest_move_as_the_opening_relaxed_A": 0.27}, "free_atom_moment_muB": {"r²SCAN+rVV10": 0.0, "HSE06+rVV10": 0.0, "rev-vdW-DF2": 0.0, "RPBE": 0.0, "r²SCAN+rVV10 in VASP": 0.0}, "energies": {"barrier_from_above_eV": {"r²SCAN+rVV10": 1.96, "HSE06+rVV10": 1.97, "rev-vdW-DF2": 1.92, "RPBE": 2.15, "r²SCAN+rVV10 in VASP": 1.97}, "barrier_from_below_eV": {"r²SCAN+rVV10": 1.79, "HSE06+rVV10": 1.8, "rev-vdW-DF2": 1.95, "RPBE": 2.06, "r²SCAN+rVV10 in VASP": 1.8}, "binding_energy_eV": {"r²SCAN+rVV10": 3.01, "HSE06+rVV10": 2.67, "rev-vdW-DF2": 2.49, "RPBE": 2.04, "r²SCAN+rVV10 in VASP": 3.02}, "top_over_the_free_atom_eV": {"r²SCAN+rVV10": -1.04, "HSE06+rVV10": -0.71, "rev-vdW-DF2": -0.57, "RPBE": 0.11, "r²SCAN+rVV10 in VASP": -1.05}, "deepest_minimum_over_the_solid_metal_eV": {"r²SCAN+rVV10": -0.77}, "top_over_the_solid_metal_eV": {"r²SCAN+rVV10": 1.19}, "deepest_minimum_over_an_adatom_on_the_perfect_sheet_eV": {"r²SCAN+rVV10": -1.2, "HSE06+rVV10": -1.16, "rev-vdW-DF2": -0.91, "RPBE": -0.93}, "top_over_an_adatom_on_the_perfect_sheet_eV": {"r²SCAN+rVV10": 0.76, "HSE06+rVV10": 0.8, "rev-vdW-DF2": 1.01, "RPBE": 1.22}}, "agreement": {"barrier_from_above": "The 4 functionals span 0.23 eV (12% of r²SCAN+rVV10's value), and agree on the sign.", "binding_energy": "The 4 functionals span 0.97 eV (32% of r²SCAN+rVV10's value), and agree on the sign.", "top_over_the_free_atom": "The 4 functionals span 1.15 eV (111% of r²SCAN+rVV10's value), and differ in sign."}, "rates": {"about": "log₁₀ of the passages a second of an atom at the upper landing, by Arrhenius's law with an assumed, and not calculated, attempt frequency of 10¹³ per second. It leaves out getting away on the far side, and the atom's leaving by easier ways.", "at_100_C": {"r²SCAN+rVV10": -13.5, "HSE06+rVV10": -13.6, "rev-vdW-DF2": -12.9, "RPBE": -16.0, "spread_in_decades": 3.1}, "at_400_C": {"r²SCAN+rVV10": -1.7, "HSE06+rVV10": -1.7, "rev-vdW-DF2": -1.4, "RPBE": -3.1, "spread_in_decades": 1.7}}, "landing_from_above": {"height_A": 3.53, "nearest_neighbours_A": {"S": [2.56, 2.89], "Ga": [2.85]}, "guest_hirshfeld_moment_muB": 0.0, "guest_bader_charge_e": 1.49, "sheet_bonds_opened": ["Ga–S from 2.37 to 3.96 Å"], "sheet_bonds_made": ["Ga–Ga from 3.12 to 2.57 Å", "Ga–Ga from 3.12 to 2.44 Å"], "largest_move_of_a_sheet_atom_A": 0.99, "cell_moment_muB": {"r²SCAN+rVV10": 0.0, "HSE06+rVV10": 0.0, "rev-vdW-DF2": 0.0, "RPBE": 0.0, "r²SCAN+rVV10 in VASP": 0.0}, "highest_filled_and_lowest_empty_level_from_the_upper_vacuum_eV": {"r²SCAN+rVV10": [-4.47, -3.0], "HSE06+rVV10": [-4.71, -2.92]}}, "landing_from_below": {"height_A": -3.93, "nearest_neighbours_A": {"S": [2.6, 2.63, 2.64]}, "guest_hirshfeld_moment_muB": 0.0, "guest_bader_charge_e": 1.53, "sheet_bonds_opened": ["Ga–S from 2.37 to 3.06 Å"], "sheet_bonds_made": ["Ga–Ga from 3.12 to 2.52 Å", "Ga–Ga from 3.12 to 2.48 Å"], "largest_move_of_a_sheet_atom_A": 0.79, "cell_moment_muB": {"r²SCAN+rVV10": 0.0, "HSE06+rVV10": 0.0, "rev-vdW-DF2": 0.0, "RPBE": 0.0, "r²SCAN+rVV10 in VASP": 0.0}, "highest_filled_and_lowest_empty_level_from_the_upper_vacuum_eV": {"r²SCAN+rVV10": [-5.36, -3.92], "HSE06+rVV10": [-5.58, -4.01]}}, "top_of_the_path": {"height_A": 0.57, "nearest_neighbours_A": {"S": [2.66, 2.94], "Ga": [2.76, 2.76, 2.77, 2.79, 3.02, 3.13]}, "guest_hirshfeld_moment_muB": 0.0, "guest_bader_charge_e": 1.37, "sheet_bonds_opened": ["Ga–S from 2.36 to 3.37 Å", "Ga–S from 2.37 to 4.08 Å"], "sheet_bonds_made": ["Ga–Ga from 3.12 to 2.54 Å", "Ga–Ga from 3.12 to 2.48 Å", "Ga–Ga from 3.58 to 2.55 Å"], "largest_move_of_a_sheet_atom_A": 1.52, "cell_moment_muB": {"r²SCAN+rVV10": 0.0, "HSE06+rVV10": 0.0, "rev-vdW-DF2": 0.0, "RPBE": 0.0, "r²SCAN+rVV10 in VASP": 0.0}, "highest_filled_and_lowest_empty_level_from_the_upper_vacuum_eV": {"r²SCAN+rVV10": [-5.62, -4.42], "HSE06+rVV10": [-5.85, -4.3]}, "energy_of_bending_the_sheet_alone_eV": 3.87}, "lower_minimum_with_an_atom_of_the_sheet_out_of_its_place": {"under_the_deepest_that_counts_eV": 0.27, "height_A": -0.35, "from_the_axis_A": 2.09, "nearest_neighbours_A": {"S": [2.73, 2.73, 2.76, 2.95, 2.96]}, "sheet_bonds_opened": ["Ga–S from 2.36 to 2.88 Å", "Ga–S from 2.37 to 2.87 Å", "Ga–S from 2.33 to 7.16 Å", "Ga–S from 2.33 to 6.52 Å", "Ga–S from 2.33 to 6.52 Å"]}, "path": {"about": "From above to below, in r²SCAN+rVV10, without the finer mesh. Energies count from the landing from above, and the images' include the smearing's entropy.", "steps": [{"minimum_eV": 0.0, "height_A": 3.53, "nearest_neighbours_A": {"S": [2.56, 2.89], "Ga": [2.85]}}, {"hop": "climbed", "top_eV": 0.33, "images_height_A": [3.53, 3.55, 3.59, 3.49, 3.43], "images_eV": [0.0, 0.03, 0.22, 0.33, 0.17], "images_cell_moment_muB": [0, 0, 0, 0, 0]}, {"minimum_eV": 0.17, "height_A": 3.43, "nearest_neighbours_A": {"S": [2.71, 2.72], "Ga": [2.97, 2.97]}}, {"hop": "climbed", "top_eV": 1.97, "images_height_A": [3.43, 3.39, 3.19, 2.73, 1.92, 1.09, 0.57, 0.21, 0.11], "images_eV": [0.17, 0.38, 0.54, 0.8, 1.34, 1.8, 1.97, 1.85, 1.74], "images_cell_moment_muB": [0, 0, 0, 0, 0, 0, 0, 0, 0]}, {"minimum_eV": 1.74, "height_A": 0.11, "nearest_neighbours_A": {"Ga": [2.68, 2.69, 2.72, 2.72, 2.76, 2.86], "S": [2.86, 2.87, 2.87]}}, {"hop": "climbed", "top_eV": 1.9, "images_height_A": [0.11, 0.05, -0.11, -0.8, -1.6, -2.87, -4.13, -4.19, -3.93], "images_eV": [1.74, 1.9, 1.75, 1.27, 0.65, 0.38, 0.38, 0.42, 0.23], "images_cell_moment_muB": [0, 0, 0, 0, 0, 0, 0, 0, 0]}, {"minimum_eV": 0.23, "height_A": -3.93, "nearest_neighbours_A": {"S": [2.6, 2.63, 2.64]}}], "crosses_this_far_from_the_axis_A": 1.9}, "structures": {"about": "Cartesian positions in Å, from r²SCAN+rVV10, of the guest and of 24 of the sheet's atoms about its way.", "cell": [[14.308, 0.0, 0.0], [-7.154, 12.391, 0.0], [0.0, 0.0, 19.0]], "empty": ["Ga -1.56 0.90 1.17", "Ga -1.74 1.00 -1.29", "S 0.00 0.00 -2.47", "S -1.74 2.99 2.26", "S -1.79 3.10 -2.29", "Ga 0.00 -1.80 1.17", "Ga 0.00 -2.01 -1.29", "S 1.72 -3.00 2.26", "S 1.79 -3.10 -2.29", "Ga 1.56 0.90 1.17", "Ga 1.74 1.00 -1.29", "S 3.46 0.01 2.26", "S 3.58 0.00 -2.29", "Ga 0.00 4.12 1.22", "Ga 0.00 4.14 -1.22", "S 1.74 2.99 2.26", "S 1.79 3.10 -2.29", "Ga 3.57 -2.06 1.22", "Ga 3.59 -2.07 -1.22", "Ga 3.56 4.09 1.24", "S -3.46 0.01 2.26", "S -3.58 0.00 -2.29", "S -1.72 -3.00 2.26", "S -1.79 -3.10 -2.29"], "landing_from_above": ["Ca 0.88 1.34 3.44", "Ga -1.42 1.10 1.14", "Ga -1.74 0.95 -1.31", "S -0.10 -0.14 -2.56", "S -1.67 3.10 2.38", "S -1.73 3.10 -2.24", "Ga 0.17 -2.13 0.92", "Ga -0.05 -2.28 -1.49", "S 1.79 -3.19 2.23", "S 1.88 -3.20 -2.45", "Ga 0.96 0.18 0.85", "Ga 1.63 0.87 -1.35", "S 3.18 0.09 2.22", "S 3.55 -0.02 -2.32", "Ga 0.08 4.28 1.35", "Ga 0.03 4.12 -1.10", "S 1.84 3.59 2.67", "S 1.78 3.05 -2.18", "Ga 3.50 -2.03 1.22", "Ga 3.54 -2.07 -1.24", "Ga 3.60 4.23 1.36", "S -3.35 0.07 2.20", "S -3.62 0.00 -2.31", "S -1.63 -2.95 2.19", "S -1.92 -3.22 -2.53"], "landing_from_below": ["Ca 0.08 2.06 -3.81", "Ga -1.40 1.15 1.38", "Ga -1.88 0.97 -1.08", "S -0.09 -0.09 -2.35", "S -1.80 3.22 2.39", "S -1.76 3.12 -2.25", "Ga 0.26 -1.99 1.12", "Ga 0.00 -2.36 -1.30", "S 1.85 -3.22 2.27", "S 1.86 -3.16 -2.47", "Ga 0.99 0.37 1.32", "Ga 1.69 0.85 -0.97", "S 3.35 -0.01 2.26", "S 3.49 0.01 -2.23", "Ga 0.06 4.21 1.43", "Ga -0.02 4.22 -1.02", "S 1.78 3.13 2.36", "S 1.77 3.05 -2.06", "Ga 3.56 -2.06 1.24", "Ga 3.55 -2.11 -1.22", "Ga 3.51 4.15 1.35", "S -3.40 0.07 2.22", "S -3.61 0.02 -2.37", "S -1.63 -2.98 2.18", "S -1.85 -3.16 -2.50"], "top_of_the_path": ["Ca 0.47 1.82 0.50", "Ga -1.99 0.67 1.06", "Ga -1.92 1.12 -1.40", "S -0.06 0.08 -2.47", "S -1.69 2.90 2.16", "S -1.79 3.25 -2.36", "Ga -0.38 -1.28 1.06", "Ga -0.19 -1.97 -1.28", "S 1.95 -3.23 2.53", "S 1.72 -3.06 -2.18", "Ga 1.95 -0.50 0.75", "Ga 2.01 0.71 -1.54", "S 3.55 -0.04 2.37", "S 3.78 -0.16 -2.60", "Ga 0.01 4.39 1.39", "Ga -0.08 4.29 -1.15", "S 1.79 3.26 2.31", "S 1.77 3.05 -1.98", "Ga 3.66 -2.24 1.50", "Ga 3.54 -2.05 -1.15", "Ga 3.61 4.23 1.32", "S -3.74 -0.01 2.29", "S -3.65 -0.01 -2.42", "S -1.65 -2.88 2.27", "S -1.87 -3.11 -2.43"]}, "run_times": ["relaxation with r²SCAN+rVV10 in our DFT code (4 atoms): 8 s on 8 vCPUs (AMD EPYC).", "starting structures, relaxed by the learned potential PET-MAD-S 1.6 (63 atoms): 28 s on 4 vCPUs (AMD EPYC).", "r²SCAN+rVV10 relaxations in our DFT code, with searches for lower electronic states, 26 runs (63 to 64 atoms): 27 to 272 s each on 16 vCPUs (AMD EPYC, AMD EPYC 9755, Intel Xeon).", "a search for resting places and paths, by the learned potential PET-MAD-S 1.6 (64 atoms): 1,481 s on 8 vCPUs (AMD EPYC).", "r²SCAN+rVV10 climbing elastic band in our DFT code, with a search for lower electronic states at its top, 7 runs (64 atoms): 297 to 668 s each on 16 vCPUs (AMD EPYC, Intel Xeon).", "single points in our DFT code, with searches for lower electronic states, by r²SCAN+rVV10, rev-vdW-DF2, RPBE, 5 runs (1 to 64 atoms): 66 to 260 s each on 16 vCPUs (AMD EPYC, Intel Xeon).", "HSE06+rVV10 single point in our DFT code, started from r²SCAN+rVV10's, with searches for lower electronic states, 4 runs (1 to 64 atoms): 13 to 18 s each on one H100.", "single points in our DFT code, with searches for lower electronic states, by r²SCAN+rVV10 (63 atoms): 48 s on 16 vCPUs (AMD EPYC).", "HSE06+rVV10 single point in our DFT code, started from r²SCAN+rVV10's, with searches for lower electronic states (63 atoms): 15 s on one H200.", "r²SCAN+rVV10 relaxation of the solid metal in our DFT code (1 atoms): 30 s on 8 vCPUs (Intel Xeon)."]}